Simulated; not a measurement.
{"formula": "Mo3Al8", "space_group": "C2/m", "property": "a calculation that gave no result", "of": {"calculation": "a search for hops corrected by DFT", "settings": {"ion": "Al", "by": "vacancy", "directions": 3}}, "method": {"name": "a search for hops corrected by DFT, for the crystal as relaxed in r²SCAN", "program": "UPET 0.3.1, and the DFT code"}, "caution": "The crystal's structure or ground state is in some doubt; see the notes after the results.", "structure": {"cell": {"a": 9.174, "b": 3.632, "c": 10.027, "beta": 100.9}, "sites": [["Mo", "2a", 0, 0, 0], ["Mo", "4i", 0.0947, 0, 0.6595], ["Al", "4i", 0.1865, 0, 0.2777], ["Al", "4i", 0.2723, 0, 0.9098], ["Al", "4i", 0.3681, 0, 0.5418], ["Al", "4i", 0.4604, 0, 0.1795]], "relaxed_in": "r²SCAN", "starting_structure": "a calculated one from the Materials Project"}, "ground_state": {"method": "r²SCAN", "program": "dft", "energy_above_hull_meV_per_atom": 0, "magnetic_order": "none"}, "notes_on_the_results": {"notes": ["No barrier is given for Al by vacancies in all three directions, since one candidate hop's saddle wasn't reached or wasn't sought, and the learned potential's rough energy halfway along it leaves open that this hop gives a lower path. The search ran in the learned potential PET-MAD, in a supercell of 55 atoms that repeats every 9.2 Å, with the crystal's lattice held. The vacancy is neutral, since the crystal is a metal. As the potential relaxes it in this supercell, without DFT, the vacancy is lowest at Al2. It is 0.04 eV higher at Al4, 0.39 eV higher at Al1 and 1.14 eV higher at Al3. In r²SCAN, Al4 is the lowest, and Al2 is 0.06 eV higher. Energies are counted from the vacancy's lowest form, and the potential's values, in the same supercell, are in brackets. Those come from structures that the potential relaxed and DFT didn't. The vacancy's hops calculated in r²SCAN are one from Al3 to Al3, of 2.71 Å in the ac plane, with its saddle at 0.90 eV (1.48); one from Al1 to Al3, of 2.68 Å, at 1.07 eV (1.33). The potential's own energies, on structures that it relaxed and DFT didn't, give 1.48 eV in this supercell. Taken as they stand, DFT's give a path in all three directions at 1.07 eV. That figure fails a check, so it may be far off, and doesn't count as a value. The path also needs 4 other kinds of hop, with lower saddles, which only the potential calculated. In the supercell the potential has 0.71 eV for the saddle that limits its own easiest path, and on the same structures, with no atom moved, a second potential, PET-OMat, has 0.66 eV.", "The remaining notes are on the crystal's structure and ground state.", "The ground state's bands, in r²SCAN, touch or overlap only slightly, and that functional can close a real gap."]}, "run_times": {"this_calculation": ["The learned potential PET-MAD, relaxations and nudged elastic bands for a vacancy's hops (54 atoms, at least 9 paths, minima and saddles relaxed again with 219 atoms): 2.6 min on 16 vCPUs (AMD EPYC).", "The learned potential PET-MAD, finite-difference Hessian to precondition DFT's steps, 4 runs (54 atoms): 41 to 46 s each on 4 vCPUs (AMD EPYC), summing to 2.9 min.", "r²SCAN single point, 12 runs (54 atoms, 80 k-points): 26 to 64 s each on 16 vCPUs (AMD EPYC), summing to 9.2 min.", "Together these used 3.3 vCPU-hours."]}}